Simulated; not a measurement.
{"formula": "PdSe", "space_group": "P4_2/m", "property": "Seebeck coefficient against doping and temperature", "of": {"carriers": "holes"}, "method": {"name": "Boltzmann equation at a constant relaxation time, on r²SCAN's bands with spin–orbit coupling", "program": "The DFT code and BoltzTraP2 26.3.1", "known_error": "In our tests on six undoped semimetals at 300 K, it had the wrong sign in four, and missed the measured coefficients by 9 to 177 μV/K. In later tests with the DFT code on ScAs and WSi₂, whose bands overlap by over 1 eV, it had the right signs, and missed their small coefficients by up to 7 μV/K. Our only test on a doped crystal whose bands overlap by over 0.1 eV in r²SCAN was Cu₃SbSe₄, which is really a semiconductor, and there it missed measured coefficients by up to 340 μV/K."}, "notes": ["BoltzTraP2 interpolated the bands from 293 k-points that symmetry leaves distinct, and misses further points near the edges by about 1 meV.", "Each mass is that of one parabolic band with as many holes and the same conductivity or Seebeck coefficient. Those are of the holes alone, and count the undoped crystal's own among them.", "The values without an axis are for grains of all orientations side by side.", "While one sign of carrier conducts, the coefficient depends on how the relaxation time changes with energy, and not on its length. The second set of values has scattering in proportion to the density of states, which in doped crystals missed measurements by more, nearly always falling short, and sometimes had the wrong sign. Among undoped semimetals it had the measured sign in CoSi, NbP, NbAs, TaAs and ScAs, but on r²SCAN's bands not in Fe₂VAl.", "Doping only moves the Fermi level in the static crystal's bands, which is crude at 10²¹ per cm³. Phonon drag and polarons are left out, and whether the crystal can be so doped or so heated isn't calculated."], "caution": "Some of these results are doubtful; see the notes after them.", "values": {"net_doping_per_cm3": [1e+18, 1e+19, 1e+20, 1e+21], "seebeck_coefficient_microvolt_per_K": {"300 K": [10, 16, 56, 74], "600 K": [-8, -4, 30, 102], "900 K": [-38, -36, -15, 87]}, "seebeck_coefficient_with_scattering_by_density_of_states_microvolt_per_K": {"300 K": [-93, -97, -116, 0], "600 K": [-71, -73, -90, -107], "900 K": [-58, -59, -69, -120]}, "seebeck_coefficient_by_axis_microvolt_per_K": {"a": {"300 K": [-1, 4, 43, 68], "600 K": [-27, -24, 8, 97], "900 K": [-54, -52, -34, 78]}, "c": {"300 K": [32, 38, 78, 81], "600 K": [32, 36, 72, 107], "900 K": [-1, 2, 27, 102]}}, "conductivity_over_relaxation_time_1e18_per_ohm_m_s": {"300 K": [5.4, 5.5, 6.1, 19], "600 K": [8.3, 8.3, 8.3, 17], "900 K": [12, 12, 12, 15]}, "conductivity_over_relaxation_time_by_axis_1e18_per_ohm_m_s": {"a": {"300 K": [5.3, 5.3, 5.7, 16], "600 K": [8.5, 8.4, 8.1, 14], "900 K": [13, 13, 12, 14]}, "c": {"300 K": [5.6, 5.7, 6.8, 26], "600 K": [8.0, 8.1, 8.7, 21], "900 K": [11, 11, 11, 18]}}, "undoped_seebeck_coefficient_microvolt_per_K": {"300 K": 10, "600 K": -8, "900 K": -38}, "undoped_seebeck_coefficient_with_scattering_by_density_of_states_microvolt_per_K": {"300 K": -92, "600 K": -71, "900 K": -57}, "undoped_seebeck_coefficient_by_axis_microvolt_per_K": {"a": {"300 K": -2, "600 K": -28, "900 K": -54}, "c": {"300 K": 31, "600 K": 32, "900 K": -1}}, "undoped_conductivity_over_relaxation_time_1e18_per_ohm_m_s": {"300 K": 5.4, "600 K": 8.3, "900 K": 12}, "undoped_conductivity_over_relaxation_time_by_axis_1e18_per_ohm_m_s": {"a": {"300 K": 5.3, "600 K": 8.5, "900 K": 13}, "c": {"300 K": 5.6, "600 K": 8.0, "900 K": 11}}, "undoped_carriers_of_each_sign_per_cm3": {"300 K": 5.8e+19, "600 K": 1e+20, "900 K": 1.8e+20}, "fermi_level_below_the_valence_band_top_eV": {"300 K": [0.0, 0.0, 0.03, 0.13], "600 K": [-0.05, -0.05, -0.02, 0.1], "900 K": [-0.1, -0.1, -0.07, 0.06]}, "conductivity_mass_in_electron_masses": {"300 K": [1.3, 1.3, 1.3, 1.6], "600 K": [1.6, 1.6, 1.6, 1.9], "900 K": [2.2, 2.2, 2.2, 2.5]}, "seebeck_mass_in_electron_masses": {"300 K": [2.4, 2.4, 2.5, 2.9], "600 K": [2.6, 2.6, 2.7, 2.6], "900 K": [2.6, 2.6, 2.6, 2.5]}, "highest_power_factor_over_relaxation_time_1e10_W_per_m_K2_s": {"300 K": 10, "600 K": 17, "900 K": 12}, "doping_at_that_power_factor_per_cm3": {"300 K": 8e+20, "600 K": 1e+21, "900 K": 1e+21}, "seebeck_coefficient_at_that_power_factor_microvolt_per_K": {"300 K": 80, "600 K": 102, "900 K": 87}, "overlap_of_these_bands_eV": 0.16}, "structure": {"cell": {"a": 6.789, "c": 6.96}, "sites": [["Pd", "2c", 0, 0.5, 0], ["Pd", "2e", 0, 0, 0.25], ["Pd", "4j", 0.4683, 0.2599, 0], ["Se", "8k", 0.1935, 0.3077, 0.229]], "relaxed_in": "r²SCAN", "starting_structure": "a calculated one from the Materials Project"}, "ground_state": {"method": "r²SCAN", "program": "dft", "energy_above_hull_meV_per_atom": 0, "magnetic_order": "none"}, "notes_on_the_results": {"notes": ["The undoped crystal's own electrons and holes change the coefficient by 10 μV/K or more up to 10²⁰ per cm³ at 300 K, up to 10²¹ at 600 K and up to 10²¹ at 900 K, and the second set's often at heavier doping and lower temperature too. Those values, of which some even have their sign reversed, hang on the overlap, and on giving electrons and holes the same relaxation time. r²SCAN can close a real gap. HSE06 gives these bands a gap of 0.29 eV.", "The bands have an overlap of 0.16 eV, against an overlap of 0.16 eV without spin–orbit coupling. A narrow gap or an overlap can change much with the method, and these results with it.", "Within 0.3 eV of their top, the valence bands have maxima at X (2 valleys), at Z (one valley, shared by 2 bands, 0.07 eV lower) and at X (2 valleys, 0.21 eV lower). Valleys with a barrier of under 15 meV between them count as one.", "If the real crystal has a gap, even HSE06 may leave it too narrow or closed, since the structure was relaxed without one, which can move the bonds that set it.", "The undoped values hang on the overlap, and the coefficient above all on the assumption that electrons and holes have the same relaxation time. At 300 K the two sets disagree even in its sign, so the bands alone don't settle it.", "The highest power factor is sought among the dopings of 10¹⁷ to 10²¹ per cm³ that give the coefficient the carriers' own sign, and leave the Fermi level within 0.5 eV of the overlap. At 600 and 900 K it is still rising at one of those limits. At 300 and 900 K its coefficient is under 100 μV/K in size, so the carriers' own conduction of heat would leave a poor thermoelectric.", "The remaining notes are on the crystal's structure and ground state.", "The ground state's bands, in r²SCAN, touch or overlap only slightly, and that functional can close a real gap."]}, "run_times": {"this_property": ["r²SCAN+SOC single point with band energies, 4 runs (16 atoms, 144 k-points): from 35 s (bands at 26 k-points) to 1.8 min (bands at 142 k-points) on 16 vCPUs (AMD EPYC), summing to 4.9 min.", "BoltzTraP2, band interpolation and Boltzmann transport (16 atoms, 20 bands, 293 irreducible k-points): 6 s on 4 vCPUs (AMD EPYC).", "BoltzTraP2, band interpolation and search for valleys (16 atoms, 20 bands, 293 irreducible k-points): 2 s on 4 vCPUs (AMD EPYC).", "Together these used 79 vCPU-minutes."]}}